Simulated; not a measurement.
{"formula": "NiCo4VS8", "space_group": "R3m", "property": "relaxed structure and formation energy", "method": {"name": "r²SCAN", "program": "dft", "known_error": "On compounds other than oxides and halides in our tests, it missed measured formation enthalpies by 0.06 eV per atom and volumes by 1.6% on average. Its competing phases and elements may have used any of our builds. Put on one zero, their energies agreed within 0.13 meV per atom in nine of ten, but about one magnetic run in fifty ended in another state."}, "notes": ["A learned potential took the relaxation's first steps, and DFT finished it. No distortion of lower symmetry was looked for, except any that an order of spins or orbitals brings, so the crystal may be unstable against one.", "The hull is built from a list of measured and predicted phases of these elements, in the same method. Most of those were relaxed by a learned potential and then loosely by DFT, which in a few left the potential's cell as it was.", "In our tests the cohesive energies of 22 transition metals missed by 0.4 eV per atom on average, and a compound carries its elements' errors in proportion.", "A label such as Co1 counts that element's sites, in the structure's order.", "Our list of phases has no other structure of this formula, so none was compared.", "Its gap is called direct or indirect in the zone of the magnetic cell, which is twice as large as the crystal's primitive cell and folds its bands.", "r²SCAN's large moments can open a gap in a chalcogenide or pnictide of Fe, Co or Ni that is really a metal, as FeSe is, though a real gap may also be over twice as wide.", "r²SCAN can choose the wrong magnetic order, or give one to a crystal that really has none."], "caution": "Some of these results are doubtful; see the notes after them.", "structure": {"cell": {"a": 6.792, "c": 15.789}, "sites": [["Ni", "3a", 0, 0, 0], ["Co", "3a", 0, 0, 0.2437], ["Co", "9b", 0.1697, 0.8303, 0.4551], ["V", "3a", 0, 0, 0.6521], ["S", "3a", 0, 0, 0.3834], ["S", "3a", 0, 0, 0.864], ["S", "9b", 0.1661, 0.8339, 0.7149], ["S", "9b", 0.1839, 0.8161, 0.2041]], "relaxed_in": "r²SCAN", "before_relaxation": {"source": "a calculated one from the Alexandria database", "space_group": "R3m", "cell": {"a": 6.796, "c": 15.713}, "sites": [["Ni", "3a", 0, 0, 0], ["Co", "3a", 0, 0, 0.2461], ["Co", "9b", 0.1696, 0.8304, 0.456], ["V", "3a", 0, 0, 0.654], ["S", "3a", 0, 0, 0.3831], ["S", "3a", 0, 0, 0.8649], ["S", "9b", 0.1669, 0.8331, 0.7178], ["S", "9b", 0.1817, 0.8183, 0.2075]]}}, "values": {"formation_energy_eV_per_atom": -0.638, "energy_above_hull_meV_per_atom": 29, "cohesive_energy_eV_per_atom": 4.34, "band_gap_eV": 0.15, "gap_is_direct": false, "least_direct_gap_eV": 0.44, "density_g_per_cm3": 4.75, "volume_Å3_per_atom": 15.02, "magnetic_order": "antiferromagnetic", "kind_of_order_is_decided_in_this_method": false, "net_moment_μB_per_formula_unit": 0.0, "dimensions_of_bonding": 3, "is_polar": true, "nearest_neighbours_Å": {"Ni–S": 2.11, "V–S": 2.19, "Co–S": 2.21}, "neighbours": {"Ni": "4 S (3 at 2.11 and 1 at 2.15 Å) [NiS₄ tetrahedron]", "Co1": "4 S (1 at 2.21 and 3 at 2.25 Å) [CoS₄ tetrahedron, angles 106 to 113°]", "Co2": "6 S (3 at 2.26, 2 at 2.29 and 1 at 2.30 Å) and 1 V at 2.89 Å [CoS₆ octahedron, angles 82 to 97°]", "V": "6 S (3 at 2.19 and 3 at 2.52 Å) and 3 Co at 2.89 Å [VS₆ octahedron, uneven bonds, angles 74 to 101°; 1 more S at 3.35 Å]", "S1": "4 Co (1 at 2.21 and 3 at 2.30 Å)", "S2": "1 Ni at 2.15 Å and 3 Co at 2.26 Å", "S3": "1 Ni at 2.11 Å, 1 V at 2.19 Å and 2 Co at 2.26 Å", "S4": "3 Co (1 at 2.25 and 2 at 2.29 Å) and 1 V at 2.52 Å"}, "shortest_distances_of_other_pairs_Å": {"Co–Co": 3.33, "Ni–Co": 3.85, "Ni–V": 3.93}, "lowest_mixture_of_other_formulas": [{"formula": "NiCo2S4", "space_group": "Fd-3m", "share_of_atoms": 0.5, "formation_energy_eV_per_atom": -0.539, "structure_is_from": "the Materials Project"}, {"formula": "Co3S4", "space_group": "Fd-3m", "share_of_atoms": 0.333, "formation_energy_eV_per_atom": -0.541, "structure_is_from": "the Materials Project"}, {"formula": "V3S4", "space_group": "C2/m", "share_of_atoms": 0.167, "formation_energy_eV_per_atom": -1.304, "structure_is_from": "the Materials Project"}], "energy_above_that_mixture_meV_per_atom": 29}, "notes_on_the_results": {"notes": ["Through its 4 S, Ni shares corners with 9 Co and 3 V. Through its 4 S, Co1 shares corners with 9 Co (Co–S–Co 118 to 120°) and 3 V. Through its 6 S, Co2 shares edges with 4 Co and 2 V, and corners with 3 Ni and 3 Co (Co–S–Co 118 to 120°). Through its 6 S, V shares edges with 6 Co, and corners with 3 Ni and 3 Co.", "The formation energy is relative to ferromagnetic fcc Ni, ferromagnetic fcc Co (lower in r²SCAN than its usual form), bcc V and orthorhombic S₈.", "The magnetic order is undecided, since the states that were compared may fill their orbitals differently."]}, "run_times": {"relaxation_and_ground_state": ["The learned potential PET-OMat, first guess at the structure, which DFT may not use (14 atoms): 7 s on 4 vCPUs (AMD EPYC).", "r²SCAN single point, 7 runs (14 atoms): from 13 s (196 k-points, light settings) to 36 s (5×5×5 k-mesh, spin-polarised, light settings) on 4 vCPUs (AMD EPYC), summing to 3.1 min.", "r²SCAN single point, 12 runs (spin-polarised): from 16 s (14 atoms, 196 k-points, light settings) to 2.7 min (28 atoms, 224 k-points) on 16 vCPUs (AMD EPYC), summing to 8.2 min.", "r²SCAN relaxation, 2 runs (spin-polarised): 30 s (14 atoms, 6×6×6 k-mesh, 7 steps) and 40 s (28 atoms, 48 k-points, 5 steps) on 16 vCPUs (AMD EPYC).", "r²SCAN single point, 4 runs (14 atoms, spin-polarised, light settings): from 69 s to 1.8 min (both of those: 5×5×5 k-mesh) on 4 vCPUs (AMD EPYC), summing to 6.3 min.", "r²SCAN single point (14 atoms, 196 k-points, spin-polarised, light settings): 35 s on 16 vCPUs (Intel Xeon).", "r²SCAN single point with band energies, 3 runs (28 atoms, 224 k-points, spin-polarised): from 2.4 min (bands at 10 k-points) to 5.1 min (bands at 31 k-points) on 16 vCPUs (AMD EPYC), summing to 12 min.", "Together these used 6.3 vCPU-hours."]}}